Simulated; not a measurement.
{"formula": "InSnTe", "space_group": "R-3m", "property": "band gap under pressure", "method": {"name": "r²SCAN+rVV10, from cells of slightly less and more volume with the shape and atoms relaxed, at 0 K", "program": "dft", "known_error": "In our tests of r²SCAN on nine mostly stiff crystals without moments, the gap's dE/d ln V was on average 1.0 eV from the measured one and its dE/dP 7 meV per GPa, though a soft crystal's error per GPa can be many times that."}, "notes": ["Its molecules, chains or layers are only weakly bound to one another, so the modulus, and any slope per GPa, is rough."], "caution": "Some of these results are doubtful; see the notes after them.", "structure": {"cell": {"a": 4.45, "c": 37.613}, "sites": [["In", "6c", 0, 0, 0.2454], ["Sn", "6c", 0, 0, 0.3197], ["Te", "6c", 0, 0, 0.1224]], "relaxed_in": "r²SCAN+rVV10", "starting_structure": "a calculated one, made by putting other elements into a structure from the Materials Project or the Crystallography Open Database and relaxing it with the learned potential PET-OMat"}, "values": {"gap_slope_with_pressure_meV_per_GPa": 31.4, "gap_slope_with_log_volume_eV": -0.82, "least_direct_gap_slope_with_log_volume_eV": -0.82, "hydrostatic_bulk_modulus_GPa": 26.1}, "ground_state": {"method": "r²SCAN+rVV10", "program": "dft", "energy_above_hull_meV_per_atom": 16, "band_gap_eV": 0.09, "band_gap_with_spin_orbit_eV": 0.0, "magnetic_order": "none"}, "notes_on_the_results": {"notes": ["With 1% less and more volume (steps of 0.01 in ln V), and the shape and atoms relaxed, the pressure changes by +0.28 and −0.25 GPa, which is a bulk modulus of 26.1 GPa. Each 1% of volume changes a by 0.23% and c by 0.54%.", "The r²SCAN+rVV10 gap changes by +9 meV when squeezed and by −7 meV when stretched, so dE/d ln V is −0.82 eV and dE/dP is 31.4 meV per GPa.", "The gap stays direct, so the least direct gap has nearly the same slope.", "A slope of under 1 eV in the volume is within the method's error, so even its sign is unsure.", "Spin–orbit coupling closes the gap in r²SCAN+rVV10, so these values, which leave it out, may be far off.", "The remaining notes are on the crystal's structure and ground state.", "In r²SCAN+rVV10, a gap as narrow as this crystal's is often half the real one, or less."]}, "run_times": {"this_property": ["r²SCAN+rVV10 relaxation in a fixed cell, 7 runs (6 atoms, 196 k-points): from 6 s (2 steps) to 30 s (5 steps) on 16 vCPUs (AMD EPYC), summing to 78 s.", "r²SCAN+rVV10 single point with band energies, 3 runs (6 atoms, 98 k-points, bands at 88 k-points): 15 to 20 s each on 4 vCPUs (AMD EPYC), summing to 50 s.", "Together these used 24 vCPU-minutes."]}}